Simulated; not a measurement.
{"formula": "Bi5Ge2O12", "space_group": "C2/m", "property": "magnetic ground state among collinear orders", "method": {"name": "r²SCAN", "program": "dft", "known_error": "On insulators without a U in our tests, it told rightly whether a magnet has a net moment or is an antiferromagnet in 124 of 135, missed measured ordered moments by 0.4 μB on average, and gave an order to 9 of 22 that really have none. Its competing phases and elements may have used any of our builds. Put on one zero, their energies agreed within 0.13 meV per atom in nine of ten, but about one magnetic run in fifty ended in another state."}, "notes": ["The moments are spins alone, and a site's is that within a sphere whose radius is about 0.4 of its atom's shortest bond.", "A label such as Bi1 counts that element's sites, in the structure's order.", "The values leave out spin–orbit coupling."], "caution": "Some of these results are doubtful; see the notes after them.", "values": {"magnetic_order": "antiferromagnetic", "kind_of_order_is_decided_in_this_method": true, "net_moment_μB_per_formula_unit": 0.0, "site_moments_μB": {"Bi1": [0.09, -0.09], "Bi2": [0.01, -0.01], "O1": [0.03, -0.03], "O3": [0.13, -0.13]}, "list_of_orders": [{"order": "spins opposed in half of the O3–O3 pairs at 3.04 Å, none at 6.45 Å and all of the Bi1–Bi1 pairs at 7.32 Å", "energy_meV_per_magnetic_atom": -5.8}, {"order": "the ground state's order (spins opposed in none of the O3–O3 pairs at 3.04 Å, all at 6.45 Å and all of the Bi1–Bi1 pairs at 7.32 Å)", "energy_meV_per_magnetic_atom": -5.7}, {"order": "spins opposed in 3/4 of the O3–O3 pairs at 3.04 Å, half at 6.45 Å and all of the Bi1–Bi1 pairs at 7.32 Å", "energy_meV_per_magnetic_atom": -5.5}, {"order": "parallel spins", "energy_meV_per_magnetic_atom": 0}]}, "structure": {"cell": {"a": 12.451, "b": 5.974, "c": 7.322, "beta": 103.92}, "sites": [["Bi", "2a", 0, 0, 0], ["Bi", "4i", 0.3197, 0, 0.1422], ["Bi", "4i", 0.3047, 0, 0.6561], ["Ge", "4h", 0, 0.2381, 0.5], ["O", "4i", -0.0049, 0, 0.3249], ["O", "4i", 0.5003, 0, 0.6759], ["O", "8j", 0.1392, 0.246, 0.0543], ["O", "8j", 0.1526, 0.2619, 0.5552]], "relaxed_in": "r²SCAN", "starting_structure": "a calculated one from the Alexandria database"}, "ground_state": {"method": "r²SCAN", "program": "dft", "energy_above_hull_meV_per_atom": 85}, "notes_on_the_results": {"notes": ["By their coarse meshes of k-points, the list's energies can be several meV off.", "Spins are parallel out to 6.41 Å, and opposed in all of the O3–O3 pairs at 6.45 Å and in none at 6.66 Å. Each spin is spread over several atoms or lies between them. The spin density's absolute value adds up to 0.92 μB per formula unit, and the moments within atomic spheres, without their signs, to 0.70. The state that counts as parallel spins has a net moment of 0.92 μB per formula unit.", "This is the lowest state found from seven collinear starts. The list's distances and energies, per magnetic atom, are from rougher runs with fewer k-points, on the structure relaxed from parallel spins. With the full k-points, and relaxed only where that promised a gain, this state lies 5.9 meV per magnetic atom below parallel spins. Relaxing this order promised next to no gain, so its structure is the one to which the parallel start relaxed. The list leaves out the starts that lost their opposed spins, or that were compared only on other k-points, and some higher states. The atoms that count as magnetic here are 1/5 of the Bi and 1/3 of the O.", "The ground state's band edges weren't searched for again with spin–orbit coupling, so its gap with that may be too wide.", "In r²SCAN, a gap as narrow as this crystal's is often half the real one, or less."]}}